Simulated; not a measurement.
{"formula": "C17H12MnNO4", "space_group": "P-1", "property": "magnetic ground state among collinear orders", "method": {"name": "r²SCAN+rVV10", "program": "dft", "known_error": "On insulators without a U in our tests, it told rightly whether a magnet has a net moment or is an antiferromagnet in 124 of 135, missed measured ordered moments by 0.4 μB on average, and gave an order to 9 of 22 that really have none. Its competing phases and elements may have used any of our builds. Put on one zero, their energies agreed within 0.13 meV per atom in nine of ten, but about one magnetic run in fifty ended in another state."}, "notes": ["In a crystal of molecules, the gap in r²SCAN+rVV10 was typically 35 to 45% narrower than by G₀W₀ in our tests."], "values": {"magnetic_order": "none", "kind_of_order_is_decided_in_this_method": true, "net_moment_μB_per_formula_unit": 0.0}, "structure": {"cell": {"a": 7.41, "b": 9.357, "c": 11.104, "alpha": 103.68, "beta": 101.25, "gamma": 98.83}, "sites": [["N", "2i", 0.1689, 0.2701, 0.0633], ["H", "2i", 0.0825, 0.6791, 0.4469], ["H", "2i", 0.1205, 0.4339, 0.7704], ["H", "2i", 0.2702, 0.9413, 0.5027], ["H", "2i", 0.2698, 0.0782, 0.3391], ["H", "2i", 0.252, 0.4822, 0.5405], ["H", "2i", 0.2877, 0.3963, 0.9602], ["H", "2i", 0.2941, 0.565, 0.1764], ["H", "2i", 0.2695, 0.234, 0.5767], ["H", "2i", 0.3377, 0.7587, 0.6328], ["H", "2i", 0.3904, 0.1269, 0.18], ["H", "2i", 0.458, 0.2134, 0.6933], ["H", "2i", 0.4951, 0.2379, 0.5468], ["Mn", "2i", 0.0637, 0.8639, 0.9131], ["C", "2i", -0.0094, 0.2329, 0.2516], ["C", "2i", 0.0302, 0.2477, 0.8415], ["C", "2i", 0.029, 0.3239, 0.7466], ["C", "2i", 0.0822, 0.7401, 0.3755], ["C", "2i", 0.0856, 0.8975, 0.1878], ["C", "2i", 0.1692, 0.3113, 0.9604], ["C", "2i", 0.1873, 0.8865, 0.4059], ["C", "2i", 0.2084, 0.7376, 0.9474], ["C", "2i", 0.1885, 0.9645, 0.3142], ["C", "2i", 0.2654, 0.9809, 0.8938], ["C", "2i", 0.3263, 0.339, 0.169], ["C", "2i", 0.3762, 0.4949, 0.2187], ["C", "2i", 0.3698, 0.5323, 0.6227], ["C", "2i", 0.4192, 0.6875, 0.6738], ["C", "2i", 0.4198, 0.2717, 0.6208], ["C", "2i", 0.4289, 0.2471, 0.2222], ["C", "2i", 0.4712, 0.4391, 0.6764], ["O", "2i", 0.0251, 0.3002, 0.3577], ["O", "2i", 0.0925, 0.9724, 0.0996], ["O", "2i", 0.3073, 0.6582, 0.9695], ["O", "2i", 0.3951, 0.0497, 0.8755]], "relaxed_in": "r²SCAN+rVV10", "starting_structure": "a measured one from the Crystallography Open Database"}, "ground_state": {"method": "r²SCAN+rVV10", "program": "dft", "energy_above_hull_meV_per_atom": 246}, "notes_on_the_results": {"notes": ["Its volume ends 6% smaller than in the measured structure from which it began. The calculation leaves out thermal and zero-point expansion.", "No moments survive from a start with parallel spins."]}}